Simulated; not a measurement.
{"formula": "Ce2CoRu", "space_group": "Pmmn", "property": "Mössbauer parameters", "of": {"nucleus": "99Ru"}, "method": {"name": "r²SCAN", "program": "dft", "known_error": "In our tests its isomer shifts missed 11 measured ones by 0.06 mm/s on average, of a range of 1.9."}, "notes": ["The parameters are for atoms at rest. Velocities are for the γ ray of 89.4 keV. The coupling is eQVzz, for the excited level's tabulated quadrupole moment Q of +231 mb (Stone, IAEA, INDC(NDS)-0833, 2021).", "The isomer shift is against Ru metal, from the density at the nucleus by a straight line that is fitted to the measured shifts of 11 sites. Four of those are complex ions, which we calculated in salts of our own choice. We haven't compared this nucleus's calculated couplings with measured ones.", "Spin–orbit coupling is left out, which can move the gradients at and beside Ce. In our tests it moved some heavy elements' by next to nothing, and Bi's in Bi₂Se₃ by over half.", "The remaining notes are on the crystal's structure and ground state.", "r²SCAN leaves the 4f electron of trivalent Ce at the Fermi level, which can make an insulator a metal. A partly filled 4f shell has several states in r²SCAN, and a calculation can end in one that is up to 0.1 eV per atom above the lowest."], "values": {"sites": {"Ru": {"isomer_shift_mm_per_s": -0.1, "quadrupole_coupling_mm_per_s": -1.66, "Vzz_1e21_V_per_m2": -21.5, "asymmetry": 0.45, "Vzz_axis": "along b"}}}, "structure": {"origin_choice": 2, "cell": {"a": 4.367, "b": 4.593, "c": 8.348}, "sites": [["Ce", "2a", 0.25, 0.25, 0.0845], ["Ce", "2b", 0.25, 0.75, 0.407], ["Co", "2a", 0.25, 0.25, 0.8406], ["Ru", "2b", 0.25, 0.75, 0.6727]], "relaxed_in": "r²SCAN", "starting_structure": "a guess, made by putting other elements into another crystal's structure, and relaxing or resizing it with learned potentials"}, "ground_state": {"method": "r²SCAN", "program": "dft", "energy_above_hull_meV_per_atom": 0, "magnetic_order": "none"}, "notes_on_the_results": {"notes": ["By Löwdin's projections, Ru's d orbitals hold 7.35 electrons, and dxy + dx²−y² − (dxz + dyz)/2 − dz² is −0.11, with z along the axis of Vzz. These counts move charge from anions to cations, so they compare only between sites with like neighbours, and to about 0.03 electron. A positive imbalance makes Vzz more positive, but uneven p orbitals, which aren't counted, often outweigh it."]}, "run_times": {"this_property": ["r²SCAN single point with electric field gradients, 2 runs (8 atoms): 64 s (1,100 k-points) and 2.2 min (2,352 k-points) on 16 vCPUs (Intel Xeon).", "r²SCAN single point (8 atoms, 540 k-points): 2.6 min on 4 vCPUs (Intel Xeon).", "Together these used 63 vCPU-minutes."]}}